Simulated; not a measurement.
{"formula": "Nb5Rh4Au", "space_group": "P4/mmm", "property": "optical response and colour of a metal", "method": {"name": "r²SCAN", "program": "dft", "known_error": "In our tests on 21 metals, its reflectance near 633 nm missed the measured one by 4 percentage points in the median, but by 19 to 28 in copper, TiN and AuAl₂, and in an earlier test by 38 in VN."}, "notes": ["The spectrum is that of independent particles, without local fields or spin–orbit coupling. The free electrons' damping isn't calculated, but taken as 0.1 eV. The transitions between bands are smeared by 0.1 eV, and their lifetimes, which would smooth peaks and dips, are left out.", "A reflectance is a flat surface's at normal incidence, and the colour is that of its mirror reflection in daylight. They and ε are means over polarisations. The film is free-standing and has that mean ε, and the sunlight is AM1.5G. The sphere is far smaller than the wavelength, and a value for a range is a mean over photon energy.", "The lowest plasmon is taken as the first energy at which ε₁ rises through zero with an ε₂ under 2, or under 5 if that zero is sharp. The strongest peak of energy loss can lie far higher. Over 8 eV ε₁ often grazes zero, so the plasmon can be many eV wide, and another zero could have counted. Its energy hasn't been tested against measurement."], "values": {"unscreened_plasma_energy_of_free_electrons_eV": 5.98, "least_unscreened_plasma_energy_over_polarisations_eV": 5.03, "polarisation_of_plasmon_and_onset": "across c", "lowest_plasmon_eV": 10.24, "interband_onset_eV": null, "reflectance_percent": {"450 nm": 57, "550 nm": 63, "633 nm": 62, "650 nm": 62}, "permittivity_at_633_nm": {"ε1": -3.6, "ε2": 32}, "interband_ε2": {"0.5 eV": 100, "0.75 eV": 47, "1 eV": 37, "1.25 eV": 28, "1.5 eV": 27, "2 eV": 31, "3 eV": 19, "5 eV": 14}, "plasmonic_quality_−ε1/ε2_at_633_nm": 0.11, "colour_CIELAB": {"L*": 83, "a*": -1, "b*": 4, "C*": 4}, "sunlight_absorbed_by_an_opaque_piece_percent": 33, "daylight_through_a_10_nm_film_percent": 15, "width_of_hyperbolic_range_eV": 0.0, "absorption_of_a_small_sphere_in_water_um2_per_um3": {"400 to 700 nm": 11, "700 to 1350 nm": 4.4}, "mean_interband_ε2_from_800_to_2500_nm": 41}, "structure": {"cell": {"a": 2.844, "c": 19.733}, "sites": [["Nb", "1a", 0, 0, 0], ["Nb", "2g", 0, 0, 0.1955], ["Nb", "2g", 0, 0, 0.3899], ["Rh", "2h", 0.5, 0.5, 0.0972], ["Rh", "2h", 0.5, 0.5, 0.2935], ["Au", "1d", 0.5, 0.5, 0.5]], "relaxed_in": "r²SCAN", "starting_structure": "a calculated one from the Alexandria database"}, "ground_state": {"method": "r²SCAN", "program": "dft", "energy_above_hull_meV_per_atom": 7, "magnetic_order": "none"}, "notes_on_the_results": {"notes": ["The free electrons' plasma energy is 5.98 eV (6.4 across c and 5.0 along c). The plasmon is given for light polarised across c, where the crystal conducts best. With the transitions between bands, the lowest plasmon lies at 10.24 eV, where that polarisation's ε₁ rises through zero and ε₂, with the free electrons' part, is 1.8.", "For light polarised across c, the ε₂ of the transitions between bands is already over 1 at 0.3 eV, the lowest energy that is looked at, so no onset is given. A clear window, in which it stays under 1 just above the plasmon, is looked for only where the plasmon lies under 5 eV.", "At 633 nm, by axis, ε is −6.4 + 35i across c and 2.2 + 24i along c. Depending on the polarisation, it reflects 66% across c and 55% along c, a contrast of 11 points.", "The absorption of a small sphere of it in water has no strong, clear peak between 0.5 and 5 eV, but rises to 39 μm² per μm³ by 5 eV. The sphere's plasmon needs ε₁ near −3.5 and a small ε₂.", "From 2.59 eV to 4.31 eV, ε₁ is negative for one polarisation and positive for another, and that is the widest of several such stretches. But to count as hyperbolic it has to be larger in size than ε₂ in both, and no such range is 0.05 eV wide. Within that stretch it comes nearest at 3.52 eV, where ε is −5.7 + 16i across c and 5.0 + 16i along c."]}, "run_times": {"this_property": ["r²SCAN single point with independent-particle optics (10 atoms, 484 k-points, 242-point k-mesh for the optics, 174 bands, k·p interpolation between the k-points): 2.7 min on 4 vCPUs (AMD EPYC)."]}}